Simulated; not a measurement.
{"formula": "La3Ag4Si4", "space_group": "Immm", "property": "electric field gradients and quadrupole couplings", "method": {"name": "r²SCAN", "program": "dft", "known_error": "In our tests on 74 crystals, 83 quadrupole couplings of various elements lay typically 10% from the measured ones, and within 25% four times in five, though small ones can be far off."}, "notes": ["The gradients are for atoms at rest. Vzz is the tensor's principal value of largest size. A coupling is the size of eQVzz/h, for the isotope's tabulated quadrupole moment Q (Stone, IAEA, INDC(NDS)-0833, 2021). A site's number counts its element's sites in the structure's order."], "caution": "Some of these results are doubtful; see the notes after them.", "values": {"sites": {"La1": {"Vzz_1e21_V_per_m2": 6.89, "asymmetry": 0.37, "Vzz_axis": "along a", "isotope": "139La", "quadrupole_coupling_size_MHz": 34.3, "highest_NQR_line_MHz": 7.25}, "La2": {"Vzz_1e21_V_per_m2": 6.58, "asymmetry": 0.66, "Vzz_axis": "along b", "isotope": "139La", "quadrupole_coupling_size_MHz": 32.8, "highest_NQR_line_MHz": 6.7}, "Ag": {"Vzz_1e21_V_per_m2": -3.9, "asymmetry": 0.38}, "Si1": {"Vzz_1e21_V_per_m2": -2.27, "asymmetry": 0.8}, "Si2": {"Vzz_1e21_V_per_m2": -3.33, "asymmetry": 0.79}}}, "structure": {"cell": {"a": 4.491, "b": 7.112, "c": 14.81}, "sites": [["La", "2a", 0, 0, 0], ["La", "4j", 0.5, 0, 0.3692], ["Ag", "8l", 0, 0.3068, 0.3345], ["Si", "4h", 0, 0.1706, 0.5], ["Si", "4i", 0, 0, 0.2155]], "relaxed_in": "r²SCAN", "starting_structure": "a calculated one from the Open Quantum Materials Database"}, "ground_state": {"method": "r²SCAN", "program": "dft", "energy_above_hull_meV_per_atom": 41, "magnetic_order": "none"}, "notes_on_the_results": {"notes": ["At Ag, Si1 and Si2, a coarser mesh of k-points may change the gradient by up to a quarter, or by 0.04 × 10²¹ V/m² where it is small."]}, "run_times": {"this_property": ["r²SCAN single point with electric field gradients, 2 runs (11 atoms): 8 s (432 k-points) and 14 s (960 k-points) on 16 vCPUs (AMD EPYC)."]}}